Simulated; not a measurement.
{"formula": "Ca4LaO(BO3)3", "space_group": "Cm", "property": "the elastic constants, and the bulk, shear and Young's moduli, in a hybrid", "method": {"name": "small strains in a hybrid, starting from the crystal as relaxed in HSEsol", "program": "dft", "run_in": "HSEsol", "as_run": ["The DFT code strained the relaxed crystal in HSEsol. Its stresses are corrected for a coarse k-mesh by runs of r²SCAN."], "in_general": "The crystal is strained slightly along each independent direction, in the hybrid that relaxed it and its own magnetic order. Each cell's atoms are relaxed on a coarse k-mesh, and r²SCAN's change of stress on a fine one corrects for that, except in a magnetic or correlated insulator, or where a strain nearly closes r²SCAN's gap. The moduli are Hill's means at 0 K. The DFT code relaxes the crystal and each strained cell's atoms, and gives the stresses. Our own scripts combine them and fit the constants."}, "notes": ["The DFT code strained the relaxed crystal in HSEsol. Its stresses are corrected for a coarse k-mesh by runs of r²SCAN."], "values": {"bulk_modulus_in_GPa": 106, "shear_modulus_in_GPa": 43, "Young's_modulus_in_GPa": 113}, "structure": {"cell": {"a": 8.089, "b": 15.91, "c": 3.601, "beta": 101.43}, "sites": [["Ca", "4b", 0, 0.1142, 0], ["Ca", "4b", 0.1288, 0.3186, 0.339], ["La", "2a", 0.3534, 0, 0.6663], ["B", "2a", 0.7408, 0, 0.3764], ["B", "4b", 0.3127, 0.1957, 0.7578], ["O", "2a", 0.174, 0, 0.0831], ["O", "2a", 0.5675, 0, 0.2795], ["O", "4b", 0.1597, 0.1686, 0.5583], ["O", "4b", 0.3216, 0.2709, 0.9451], ["O", "4b", 0.3259, 0.425, 0.4245], ["O", "4b", 0.4555, 0.1481, 0.7643]], "relaxed_in": "HSEsol", "starting_structure": "a measured one from the Crystallography Open Database"}, "notes_on_the_results": {"notes": ["Elastic constants in GPa (atoms relaxed under strains of about 1%, x along a and y in the plane of a and b): C₁₁ = 166, C₁₂ = 70.7, C₁₃ = 86.3, C₂₂ = 170, C₂₃ = 68.9, C₃₃ = 167, C₄₄ = 34.5, C₅₅ = 42.7, C₆₆ = 47.0, C₁₅ = −1.6, C₂₅ = 1.7, C₃₅ = 6.1, C₄₆ = 5.2.", "A polycrystal, by Hill's mean: bulk modulus 106 GPa, shear modulus 42.6 GPa, Young's modulus 113 GPa, Poisson's ratio 0.32.", "Held at the hybrid's lattice and not its own, and with its atoms relaxed, r²SCAN gives a bulk modulus of 114 GPa and a shear modulus of 41.2 GPa."]}, "run_times": {"this_calculation": ["r²SCAN relaxation in a fixed cell for the elastic constants, 9 runs (18 atoms, 84 k-points): from 15 s (5 steps) to 43 s (6 steps) on 16 vCPUs, summing to 3.9 min.", "HSEsol relaxation in a fixed cell for the elastic constants, 8 runs (18 atoms, 15 k-points): from 2.2 min (6 steps) to 7.8 min (15 steps) on 16 vCPUs, summing to 37 min.", "r²SCAN single point for the elastic constants, 12 runs (18 atoms): from 10 s (15 k-points) to 36 s (84 k-points) on 4 vCPUs (Intel Xeon), summing to 4.1 min.", "r²SCAN single point for the elastic constants, 4 runs (18 atoms, 84 k-points): 7 to 23 s each on 16 vCPUs, summing to 58 s.", "Together these used 11 vCPU-hours."]}}